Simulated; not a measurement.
{"material": "amorphous B₀.₆Al₀.₄O₁.₅ on monolayer WSe₂", "family": "amorphous insulators on monolayer channels", "design": {"channel": "WSe2", "host": "B", "guest": "Al", "share": 0.4, "nitrogen": 0}, "what": "one periodic stack of amorphous B₀.₆Al₀.₄O₁.₅ and monolayer WSe₂, with two interfaces", "formula": "Al24W12B36H8O94Se24", "method": "A stack is periodic, with one perfect trigonal prismatic sheet of 12 formula units between the two faces of a film of the insulator. The film was melted and quenched alone by the learned potential PET-MAD, with every mass set to 25 u, and four hydrogens on each face, which extra anions balance (two H₂O in an oxide). Restraints kept it within 21 Å, the anions apart, and each hydrogen on an anion near its face. That potential, with D3's dispersion, laid the sheet on the film and set the stack's height. Then r²SCAN+rVV10 relaxed its atoms for up to about eight steps at Γ, and r²SCAN at one other k-point lined up the sheet and the film's middle by the potentials at their atoms. The insulator's edges are medians over 6 cells of the glass alone, which PET-MAD quenched and r²SCAN relaxed. They are from PBE0 with 1/ε∞ of exact exchange, in one snapshot of PET-MAD's zero-point and 300 K vibrations. The sheet is cut from the 2H crystal, as r²SCAN+rVV10 relaxes that. Its edges are the free sheet's in HSE06, each moved as spin–orbit coupling moves r²SCAN's. The code is our DFT code, but for the crystal, the spin–orbit shifts and the glass's ε∞, which are VASP's.", "check_against_measurements": {"summary": "This method failed its check, against 20 barriers for holes by photoemission on MoS₂ and WS₂ of one or more layers. A change of insulator was 1.31 eV off (root mean square), where 0.5 was allowed and predicting no change gives 1.28. The values were 1.0 eV off, and the worst, one each of TiO₂ and ZnO, 2.5 eV. Three changes of channel on silica were 0.95 eV off, against 0.57. Six conduction edges by internal photoemission were from 0.4 eV too low to 1.4 eV too high. These figures are from before hydrogen was tethered to the anions in the melt. The channel's gap, which the barrier for electrons subtracts, is unchecked, as are the density, the permittivity and the bonds.", "properties": {}}, "caveats": ["The barriers rest on the dipoles of the film's faces, which the potential and the assumed amount of hydrogen set, and the standard errors leave that out. The potential feels no long-range field, and nothing keeps a film unpolarised. So a stack's barriers are for the film's middle, between faces whose own can differ by 2 eV. An insulator that is grown on a sheet may meet it quite differently, and its screening of the sheet's gap isn't included.", "A stack has a gap if r²SCAN gives it over 0.3 eV at its one k-point. The others are averaged in, and the mean is unsound if they are the majority.", "By our own rule, a cell is partly crystallised if its cations' strongest Bragg peak is over half a perfect crystal's. Glassy ones have 0.15 to 0.4 of it, and some lie between.", "The hybrid's gaps of these glasses can miss those of real films by about 2 eV either way. Silica's is 9.9 eV against a measured 8.9 (Afanas'ev and Stesmans, 2000).", "The quick quench leaves defects in some films, such as molecules of water, or silicon with under four anions."], "this_stack": {"electron_barrier_ev": 2.41, "hole_barrier_ev": 4.647, "r2scan_gap_at_one_k_point_ev": 2.293}, "mean_of_all_stacks": {"electron_barrier_ev": 2.21, "hole_barrier_ev": 4.847, "percent_with_a_gap": 100.0}, "partly_crystallised": false, "strongest_bragg_peak_of_the_cations": 0.212, "closest_pair_across_without_hydrogen": {"atoms": "Se–O", "angstrom": 3.05}, "hydrogens_on_no_anion": 0, "oxygens_with_two_or_more_hydrogens": 3, "quench_ps": 14.7, "structure_from_learned_potential": {"lattice_angstrom": [[11.424, 0.0, 0.0], [-5.712, 9.894, 0.0], [0.0, 0.0, 27.915]], "sites_fractional": [["W", 0.1641, 0.659, 0.0527], ["Se", 0.83, 0.3246, 0.9932], ["Se", 0.8296, 0.3243, 0.1117], ["W", 0.3308, 0.9913, 0.053], ["Se", 0.9967, 0.6583, 0.9936], ["Se", 0.9966, 0.6575, 0.1123], ["W", 0.1641, 0.1582, 0.0527], ["Se", 0.8299, 0.824, 0.9932], ["Se", 0.8298, 0.8252, 0.1123], ["W", 0.3313, 0.4917, 0.0529], ["Se", 0.9977, 0.1579, 0.9931], ["Se", 0.9956, 0.1572, 0.1114], ["W", 0.4977, 0.8249, 0.0531], ["Se", 0.1652, 0.4921, 0.9936], ["Se", 0.1633, 0.4922, 0.1117], ["W", 0.4968, 0.3247, 0.0528], ["Se", 0.1643, 0.9911, 0.9934], ["Se", 0.1636, 0.9916, 0.1124], ["W", 0.6631, 0.6578, 0.0529], ["Se", 0.3308, 0.325, 0.9931], ["Se", 0.3299, 0.3247, 0.1124], ["W", 0.8293, 0.991, 0.0523], ["Se", 0.4971, 0.6582, 0.9933], ["Se", 0.4971, 0.6582, 0.1128], ["W", 0.6631, 0.1575, 0.0525], ["Se", 0.332, 0.8251, 0.9937], ["Se", 0.3307, 0.8248, 0.1127], ["W", 0.8296, 0.4913, 0.0527], ["Se", 0.4964, 0.1577, 0.9933], ["Se", 0.4975, 0.1584, 0.1124], ["W", 0.9967, 0.8246, 0.0529], ["Se", 0.6631, 0.4914, 0.9932], ["Se", 0.6634, 0.4911, 0.1125], ["W", 0.9969, 0.3247, 0.0526], ["Se", 0.6627, 0.9907, 0.9928], ["Se", 0.6643, 0.9921, 0.1124], ["B", 0.3405, 0.6375, 0.5621], ["Al", 0.9338, 0.1153, 0.6783], ["O", 0.9631, 0.3393, 0.3698], ["O", 0.2494, 0.149, 0.3304], ["O", 0.8719, 0.3574, 0.7141], ["B", 0.966, 0.0361, 0.5893], ["O", 0.6297, 0.5846, 0.8044], ["O", 0.6089, 0.3823, 0.8327], ["O", 0.4134, 0.7032, 0.4692], ["O", 0.8126, 0.711, 0.63], ["Al", 0.0811, 0.3714, 0.4178], ["O", 0.8382, 0.9495, 0.581], ["O", 0.4483, 0.4556, 0.8551], ["B", 0.9219, 0.447, 0.6743], ["B", 0.915, 0.1688, 0.3002], ["B", 0.0521, 0.9536, 0.6971], ["O", 0.5856, 0.1724, 0.7452], ["O", 0.4109, 0.1564, 0.697], ["B", 0.8948, 0.3441, 0.503], ["O", 0.7315, 0.3246, 0.2505], ["B", 0.2732, 0.2976, 0.4261], ["O", 0.7718, 0.1687, 0.7706], ["B", 0.6058, 0.3361, 0.363], ["B", 0.6659, 0.1782, 0.7864], ["O", 0.6646, 0.8087, 0.6464], ["Al", 0.2289, 0.9767, 0.313], ["B", 0.5597, 0.2511, 0.8478], ["B", 0.2496, 0.6214, 0.371], ["O", 0.6831, 0.6593, 0.5478], ["O", 0.3754, 0.1256, 0.7811], ["O", 0.6981, 0.2903, 0.3543], ["O", 0.2342, 0.4245, 0.8745], ["O", 0.0381, 0.8295, 0.7028], ["O", 0.3547, 0.9056, 0.4426], ["O", 0.1787, 0.7974, 0.899], ["O", 0.4476, 0.1782, 0.8733], ["O", 0.6721, 0.2571, 0.6484], ["O", 0.4656, 0.8754, 0.2404], ["O", 0.9992, 0.4278, 0.6428], ["O", 0.8897, 0.5049, 0.4177], ["O", 0.1558, 0.0178, 0.2456], ["Al", 0.0714, 0.9547, 0.5148], ["B", 0.1393, 0.8494, 0.8615], ["O", 0.4765, 0.8943, 0.6836], ["O", 0.2293, 0.0261, 0.4905], ["Al", 0.998, 0.8328, 0.3894], ["O", 0.3542, 0.2562, 0.4051], ["B", 0.448, 0.1485, 0.7422], ["O", 0.0165, 0.1496, 0.6205], ["O", 0.2479, 0.8235, 0.7007], ["O", 0.0404, 0.7148, 0.8409], ["B", 0.2952, 0.1465, 0.6781], ["B", 0.6565, 0.2937, 0.6051], ["Al", 0.0453, 0.4891, 0.5849], ["O", 0.8614, 0.0681, 0.4262], ["Al", 0.9481, 0.2956, 0.7567], ["O", 0.9275, 0.2704, 0.8882], ["O", 0.7165, 0.161, 0.4321], ["Al", 0.0755, 0.0736, 0.3488], ["O", 0.3595, 0.7414, 0.375], ["Al", 0.6113, 0.342, 0.5199], ["O", 0.9291, 0.9516, 0.6887], ["Al", 0.8364, 0.5745, 0.6153], ["B", 0.6455, 0.5981, 0.5052], ["O", 0.1629, 0.2844, 0.4001], ["O", 0.8796, 0.5374, 0.6702], ["B", 0.7402, 0.6388, 0.7747], ["O", 0.1164, 0.3216, 0.2019], ["Al", 0.6179, 0.9366, 0.6482], ["Al", 0.0581, 0.618, 0.4387], ["O", 0.9942, 0.7847, 0.5288], ["O", 0.2021, 0.5513, 0.3301], ["Al", 0.762, 0.5526, 0.4276], ["O", 0.6564, 0.0828, 0.5141], ["O", 0.084, 0.7081, 0.7595], ["B", 0.424, 0.9495, 0.2672], ["O", 0.3002, 0.9719, 0.3692], ["O", 0.7612, 0.3216, 0.494], ["O", 0.5606, 0.6133, 0.4751], ["O", 0.7608, 0.0791, 0.6753], ["O", 0.4237, 0.7723, 0.5705], ["O", 0.0181, 0.9973, 0.4059], ["O", 0.9401, 0.4875, 0.2863], ["B", 0.4181, 0.8875, 0.5832], ["O", 0.7007, 0.5177, 0.4888], ["O", 0.3984, 0.7099, 0.8793], ["O", 0.0785, 0.0331, 0.572], ["Al", 0.6723, 0.2005, 0.2955], ["O", 0.8548, 0.6339, 0.7887], ["O", 0.6404, 0.196, 0.8321], ["O", 0.3051, 0.213, 0.6379], ["B", 0.866, 0.4006, 0.2505], ["O", 0.6325, 0.4365, 0.3924], ["O", 0.056, 0.9052, 0.332], ["O", 0.5149, 0.0692, 0.2862], ["O", 0.4579, 0.3406, 0.5236], ["Al", 0.825, 0.3274, 0.4037], ["Al", 0.7341, 0.7777, 0.591], ["O", 0.17, 0.0696, 0.6999], ["O", 0.3263, 0.8739, 0.6202], ["O", 0.2484, 0.2416, 0.8411], ["B", 0.6605, 0.1749, 0.4798], ["O", 0.2147, 0.5662, 0.5781], ["B", 0.7313, 0.043, 0.4264], ["O", 0.0267, 0.3988, 0.8032], ["B", 0.3081, 0.3699, 0.8565], ["B", 0.339, 0.3347, 0.5156], ["O", 0.016, 0.2189, 0.7241], ["O", 0.2956, 0.3538, 0.4697], ["B", 0.1269, 0.7878, 0.7186], ["O", 0.9539, 0.9864, 0.4861], ["Al", 0.7193, 0.203, 0.6987], ["B", 0.9389, 0.0139, 0.4416], ["O", 0.4042, 0.5795, 0.537], ["O", 0.0795, 0.55, 0.8889], ["O", 0.5734, 0.9928, 0.5959], ["Al", 0.7826, 0.7814, 0.6818], ["B", 0.4597, 0.6347, 0.4935], ["O", 0.1229, 0.7854, 0.4111], ["O", 0.9446, 0.3583, 0.5462], ["O", 0.0615, 0.6302, 0.4996], ["O", 0.592, 0.2061, 0.5671], ["O", 0.1644, 0.5566, 0.4136], ["O", 0.1696, 0.9659, 0.845], ["O", 0.9623, 0.0909, 0.3152], ["O", 0.9586, 0.3451, 0.4605], ["O", 0.9439, 0.3774, 0.2146], ["O", 0.9777, 0.6069, 0.5774], ["Al", 0.0362, 0.4378, 0.3181], ["B", 0.3528, 0.865, 0.6672], ["O", 0.5368, 0.1822, 0.4765], ["O", 0.7014, 0.4245, 0.5876], ["O", 0.7364, 0.7009, 0.7349], ["O", 0.4854, 0.2666, 0.3382], ["O", 0.2425, 0.3033, 0.5492], ["O", 0.2886, 0.9046, 0.2723], ["B", 0.5596, 0.4706, 0.8316], ["O", 0.6223, 0.9258, 0.4186], ["Al", 0.0846, 0.4167, 0.8593], ["Al", 0.1901, 0.2021, 0.5969], ["O", 0.4255, 0.9775, 0.5428], ["B", 0.9866, 0.6817, 0.7917], ["O", 0.7911, 0.147, 0.2996], ["B", 0.0266, 0.3339, 0.2302], ["B", 0.013, 0.6795, 0.5338], ["B", 0.3636, 0.2266, 0.3587], ["Al", 0.452, 0.8217, 0.4263], ["O", 0.8484, 0.7183, 0.4122], ["Al", 0.3062, 0.1296, 0.836], ["B", 0.2628, 0.8899, 0.406], ["B", 0.1014, 0.6694, 0.8796], ["B", 0.5756, 0.0714, 0.5544], ["Al", 0.3793, 0.0298, 0.4894], ["O", 0.0255, 0.3021, 0.2797], ["H", 0.2145, 0.9975, 0.2265], ["H", 0.0673, 0.9384, 0.2421], ["H", 0.1643, 0.2852, 0.219], ["H", 0.3895, 0.7887, 0.2327], ["H", 0.9015, 0.2816, 0.9206], ["H", 0.8487, 0.2434, 0.8679], ["H", 0.4737, 0.7326, 0.8584], ["H", 0.3537, 0.6118, 0.8811]]}, "structure_after_r2scan": {"lattice_angstrom": [[11.424, 0.0, 0.0], [-5.712, 9.894, 0.0], [0.0, 0.0, 27.915]], "sites_fractional": [["W", 0.1308, 0.607, 0.0514], ["Se", 0.7967, 0.2726, 0.9924], ["Se", 0.7964, 0.2722, 0.1113], ["W", 0.298, 0.9397, 0.0519], ["Se", 0.9635, 0.6071, 0.9921], ["Se", 0.9642, 0.6064, 0.1117], ["W", 0.1309, 0.1068, 0.052], ["Se", 0.7974, 0.7727, 0.9918], ["Se", 0.7969, 0.7731, 0.1115], ["W", 0.2977, 0.4396, 0.0517], ["Se", 0.9645, 0.1061, 0.9919], ["Se", 0.9624, 0.1049, 0.1113], ["W", 0.4646, 0.7727, 0.0518], ["Se", 0.1312, 0.4396, 0.992], ["Se", 0.1313, 0.4412, 0.111], ["W", 0.4643, 0.2726, 0.0517], ["Se", 0.1312, 0.9405, 0.9924], ["Se", 0.131, 0.9399, 0.1118], ["W", 0.6306, 0.6059, 0.0517], ["Se", 0.2976, 0.2727, 0.9918], ["Se", 0.2979, 0.2734, 0.1117], ["W", 0.7967, 0.9392, 0.0514], ["Se", 0.4641, 0.606, 0.9917], ["Se", 0.4642, 0.6059, 0.1116], ["W", 0.6295, 0.1049, 0.0517], ["Se", 0.2992, 0.7735, 0.9922], ["Se", 0.2976, 0.7727, 0.1117], ["W", 0.7973, 0.4403, 0.0518], ["Se", 0.4634, 0.1056, 0.9918], ["Se", 0.4644, 0.1064, 0.1118], ["W", 0.9639, 0.7732, 0.0519], ["Se", 0.6303, 0.4393, 0.9918], ["Se", 0.6309, 0.4396, 0.1117], ["W", 0.9644, 0.2728, 0.052], ["Se", 0.63, 0.9389, 0.9916], ["Se", 0.6308, 0.9395, 0.1117], ["B", 0.347, 0.6503, 0.5606], ["Al", 0.9406, 0.1277, 0.6792], ["O", 0.9747, 0.3543, 0.3696], ["O", 0.2605, 0.1728, 0.3331], ["O", 0.8792, 0.3702, 0.7147], ["B", 0.9773, 0.0509, 0.5911], ["O", 0.6313, 0.5781, 0.7996], ["O", 0.6146, 0.3827, 0.8333], ["O", 0.4255, 0.7216, 0.467], ["O", 0.8198, 0.7229, 0.6294], ["Al", 0.0907, 0.3836, 0.4177], ["O", 0.8497, 0.964, 0.583], ["O", 0.4544, 0.4579, 0.853], ["B", 0.9299, 0.4592, 0.6748], ["B", 0.9202, 0.1782, 0.3047], ["B", 0.059, 0.9651, 0.6965], ["O", 0.5911, 0.177, 0.7449], ["O", 0.4166, 0.1589, 0.6962], ["B", 0.9069, 0.3587, 0.5031], ["O", 0.7481, 0.3393, 0.2509], ["B", 0.2807, 0.3074, 0.4275], ["O", 0.7803, 0.1805, 0.7709], ["B", 0.6194, 0.3549, 0.3635], ["B", 0.6702, 0.1826, 0.7866], ["O", 0.6718, 0.8207, 0.6465], ["Al", 0.2312, 0.0013, 0.3125], ["B", 0.5601, 0.25, 0.848], ["B", 0.2607, 0.6328, 0.3714], ["O", 0.6862, 0.6769, 0.5469], ["O", 0.3808, 0.1314, 0.7803], ["O", 0.7108, 0.309, 0.354], ["O", 0.2429, 0.4311, 0.8733], ["O", 0.0442, 0.8406, 0.7014], ["O", 0.3664, 0.9258, 0.4409], ["O", 0.188, 0.8094, 0.8974], ["O", 0.4465, 0.1789, 0.8728], ["O", 0.6801, 0.2702, 0.649], ["O", 0.4647, 0.9015, 0.2368], ["O", 0.007, 0.439, 0.6434], ["O", 0.9026, 0.5212, 0.4183], ["O", 0.1392, 0.0397, 0.2499], ["Al", 0.0828, 0.9698, 0.5174], ["B", 0.1455, 0.8544, 0.8587], ["O", 0.4803, 0.9033, 0.6817], ["O", 0.2393, 0.0432, 0.4916], ["Al", 0.0088, 0.8528, 0.3918], ["O", 0.3688, 0.2751, 0.4073], ["B", 0.4535, 0.1525, 0.7418], ["O", 0.0261, 0.1655, 0.6219], ["O", 0.2489, 0.827, 0.6967], ["O", 0.0544, 0.7183, 0.8382], ["B", 0.3036, 0.1567, 0.6782], ["B", 0.6642, 0.3068, 0.6056], ["Al", 0.0548, 0.5008, 0.5856], ["O", 0.8704, 0.0821, 0.431], ["Al", 0.9558, 0.3089, 0.7579], ["O", 0.9396, 0.2773, 0.888], ["O", 0.7278, 0.1788, 0.4322], ["Al", 0.0913, 0.1066, 0.3579], ["O", 0.3653, 0.757, 0.3745], ["Al", 0.6194, 0.3571, 0.5203], ["O", 0.9359, 0.9638, 0.6886], ["Al", 0.8458, 0.5874, 0.6155], ["B", 0.6511, 0.612, 0.505], ["O", 0.1671, 0.2871, 0.3999], ["O", 0.889, 0.5507, 0.6704], ["B", 0.7475, 0.6416, 0.7734], ["O", 0.0912, 0.2744, 0.2023], ["Al", 0.6252, 0.9488, 0.648], ["Al", 0.0717, 0.6352, 0.4385], ["O", 0.0069, 0.8, 0.5312], ["O", 0.2171, 0.5562, 0.3318], ["Al", 0.7757, 0.5693, 0.4293], ["O", 0.6687, 0.1001, 0.5141], ["O", 0.0856, 0.7104, 0.7557], ["B", 0.4268, 0.9766, 0.2646], ["O", 0.3083, 0.9889, 0.3673], ["O", 0.7738, 0.3388, 0.4946], ["O", 0.5658, 0.6235, 0.4739], ["O", 0.7675, 0.0912, 0.6754], ["O", 0.4335, 0.7858, 0.5672], ["O", 0.0307, 0.0145, 0.4126], ["O", 0.9628, 0.5014, 0.2831], ["B", 0.4273, 0.9001, 0.5812], ["O", 0.7099, 0.5331, 0.4901], ["O", 0.4047, 0.7156, 0.8813], ["O", 0.0909, 0.0477, 0.5749], ["Al", 0.6824, 0.2149, 0.2953], ["O", 0.8619, 0.6396, 0.7898], ["O", 0.6379, 0.192, 0.832], ["O", 0.3171, 0.2303, 0.6394], ["B", 0.883, 0.4096, 0.2491], ["O", 0.6468, 0.4532, 0.3941], ["O", 0.0646, 0.9321, 0.3362], ["O", 0.5221, 0.0888, 0.287], ["O", 0.4659, 0.3573, 0.5227], ["Al", 0.8367, 0.3444, 0.4029], ["Al", 0.7428, 0.792, 0.5912], ["O", 0.1765, 0.0813, 0.699], ["O", 0.3335, 0.8848, 0.6174], ["O", 0.2513, 0.2459, 0.8391], ["B", 0.673, 0.1931, 0.48], ["O", 0.2247, 0.582, 0.5801], ["B", 0.7414, 0.0596, 0.4274], ["O", 0.0335, 0.4132, 0.8042], ["B", 0.314, 0.3744, 0.855], ["B", 0.3453, 0.3491, 0.5168], ["O", 0.0216, 0.2304, 0.7252], ["O", 0.2936, 0.3619, 0.4709], ["B", 0.1294, 0.793, 0.7159], ["O", 0.9599, 0.0001, 0.4919], ["Al", 0.7273, 0.2155, 0.6991], ["B", 0.9474, 0.0282, 0.4472], ["O", 0.4038, 0.5887, 0.5336], ["O", 0.0973, 0.5621, 0.8901], ["O", 0.5822, 0.0047, 0.595], ["Al", 0.79, 0.7923, 0.6818], ["B", 0.4662, 0.6486, 0.4913], ["O", 0.134, 0.8014, 0.4106], ["O", 0.9575, 0.3715, 0.5462], ["O", 0.0742, 0.6472, 0.4995], ["O", 0.5994, 0.2195, 0.5675], ["O", 0.1756, 0.5692, 0.4145], ["O", 0.1697, 0.9682, 0.8411], ["O", 0.9665, 0.1053, 0.3248], ["O", 0.9697, 0.3584, 0.4606], ["O", 0.9533, 0.3749, 0.2139], ["O", 0.986, 0.6172, 0.5774], ["Al", 0.0522, 0.448, 0.3167], ["B", 0.3566, 0.8725, 0.6647], ["O", 0.5485, 0.2002, 0.4768], ["O", 0.709, 0.4379, 0.5882], ["O", 0.7508, 0.7118, 0.7346], ["O", 0.498, 0.2887, 0.339], ["O", 0.2522, 0.3187, 0.5515], ["O", 0.2927, 0.9401, 0.2687], ["B", 0.5644, 0.4699, 0.8298], ["O", 0.6327, 0.9438, 0.4176], ["Al", 0.094, 0.4262, 0.8601], ["Al", 0.1996, 0.2175, 0.5992], ["O", 0.4364, 0.9927, 0.5412], ["B", 0.9937, 0.6845, 0.7902], ["O", 0.7964, 0.1568, 0.3021], ["B", 0.0249, 0.3192, 0.2301], ["B", 0.0247, 0.6936, 0.5344], ["B", 0.3772, 0.2474, 0.3599], ["Al", 0.4621, 0.8407, 0.4247], ["O", 0.8611, 0.7357, 0.4152], ["Al", 0.3072, 0.1324, 0.835], ["B", 0.273, 0.9075, 0.4041], ["B", 0.1168, 0.6797, 0.8794], ["B", 0.5851, 0.0853, 0.554], ["Al", 0.3893, 0.0467, 0.4884], ["O", 0.0316, 0.3053, 0.281], ["H", 0.173, 0.0016, 0.2263], ["H", 0.0446, 0.9739, 0.2537], ["H", 0.1307, 0.2299, 0.2201], ["H", 0.3875, 0.8195, 0.2259], ["H", 0.9109, 0.2748, 0.9213], ["H", 0.8588, 0.2428, 0.8684], ["H", 0.4836, 0.7408, 0.862], ["H", 0.3625, 0.6175, 0.8831]]}, "definitions": "The barrier for holes is the channel's valence edge less the insulator's, and that for electrons is the insulator's conduction edge less the channel's. By our own rule, the glass's valence edge passes over one filled level for every 20 anions, which in oxides usually puts it 0.2 to 0.7 eV under the highest, and with nitrogen can put it further. Its conduction edge passes over up to as many empty levels that are spread over fewer than ten atoms.", "run_times": ["r²SCAN and HSE06 on the channel in our DFT code, 2 runs (3 to 12 atoms): 24 to 45 s each on 16 vCPUs (AMD EPYC, Intel Xeon).", "melt, quench and vibrations of the glass with PET-MAD, 6 runs (125 atoms): 2,730 to 4,845 s each on 4 vCPUs (AMD EPYC).", "r²SCAN relaxation of the glass in our DFT code, 6 runs (125 atoms): 120 to 436 s each on 16 vCPUs (AMD EPYC, Intel Xeon).", "levels of the glass in our DFT code, once with HSE06 and twice with dielectric-dependent PBE0, 6 runs (125 atoms): 251 to 324 s each on 16 vCPUs (AMD EPYC, Intel Xeon).", "melt and quench of the film with PET-MAD, 16 runs (162 atoms): 988 to 3,281 s each on 4 vCPUs (AMD EPYC, Intel Xeon).", "relaxation of the sheet on the film with PET-MAD and D3, 16 runs (198 atoms): 589 to 755 s each on 4 vCPUs (AMD EPYC).", "r²SCAN+rVV10 relaxation of the stack in our DFT code, 16 runs (198 atoms): 75 to 157 s each on 16 vCPUs (AMD EPYC, Intel Xeon)."]}